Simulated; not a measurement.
{"formula": "RbYZnS3", "space_group": "Cmcm", "property": "Bader charges", "method": {"name": "r²SCAN+rVV10, with Bader's analysis of the density", "program": "our DFT code", "known_error": "In our tests on over 100 crystals, our DFT code's and VASP's mean charges of an element differed by 0.01 e in the median, and by about 0.3 e at most, in perchlorates, where our DFT code's match a calculation with all the electrons."}, "notes": ["A Bader charge is not an oxidation state: in a salt it's usually smaller, and in an alloy it also counts how the atoms share the space.", "Our own script averages the atoms' charges, and gives any maximum of the density on a bond between two like atoms of a non-metal or metalloid to those atoms.", "The remaining notes are on the crystal's structure and ground state.", "The gap in r²SCAN+rVV10 is typically 20 to 30% too narrow, by our tests."], "structure": {"cell": {"a": 3.975, "b": 14.489, "c": 10.507}, "sites": [["Rb", "4c", 0, 0.2591, 0.25], ["Y", "4a", 0, 0, 0], ["Zn", "4c", 0, 0.5404, 0.25], ["S", "4c", 0, 0.944, 0.25], ["S", "8f", 0, 0.3782, 0.5625]], "relaxed_in": "r²SCAN+rVV10", "starting_structure": "a calculated one, made by putting other elements into a structure from the Materials Project or the Crystallography Open Database and relaxing it with the learned potential PET-OMat"}, "values": {"mean_charges_e": {"Rb": 0.83, "Y": 2.03, "Zn": 0.85, "S": -1.24}, "mean_basin_volumes_Å3": {"Rb": 27.4, "Y": 14.1, "Zn": 12.9, "S": 32.3}}, "ground_state": {"method": "r²SCAN+rVV10", "program": "our DFT code", "energy_above_hull_meV_per_atom": 8, "magnetic_order": "none"}, "run_times": {"this_property": ["Our DFT code, r²SCAN+rVV10 single point with Bader charges (12 atoms, 144 k-points): 36 s on 4 vCPUs (Intel Xeon)."]}}